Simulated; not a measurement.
{"formula": "Na2Ni3(PO4)2(OH)2", "space_group": "C2/m", "property": "electric field gradients and quadrupole couplings", "method": {"name": "r²SCAN+U (U = 2.4 eV on Ni)", "program": "our DFT code", "known_error": "In our tests on 74 crystals, none a known magnet or with a U, 83 quadrupole couplings lay typically 10% from the measured ones, but small ones can be far off, and in four salts with nearly degenerate d orbitals Fe's Mössbauer splittings were mostly 1.6 to 3 times too large."}, "notes": ["The gradients are for atoms at rest. Vzz is the tensor's principal value of largest size. A coupling is the size of eQVzz/h, for the isotope's tabulated quadrupole moment Q (Stone, IAEA, INDC(NDS)-0833, 2021). A site's number counts its element's sites in the structure's order.", "The gradients are those of the magnetic state, whose order, uneven filling of the orbitals or slight distortion can give a site a gradient or an asymmetry that the structure's symmetry forbids. Where it makes a site's atoms differ, the largest is given. An NQR line leaves out the hyperfine field of that order, which would split it.", "Our tests had no ²H. Where water or a CH₃, NH₃ or NH₄ group turns, a measured coupling is an average, and can be far smaller.", "The remaining notes are on the crystal's structure and ground state.", "In our tests on oxides of divalent Mn or Ni, the gap in r²SCAN with a U was mostly too narrow, by up to 1.8 eV.", "r²SCAN+U can choose the wrong magnetic order, or give one to a crystal that really has none."], "caution": "Some of these results are doubtful; see the notes after them.", "values": {"sites": {"Na": {"Vzz_1e21_V_per_m2": -0.71, "asymmetry": 0.76, "Vzz_axis": "at 49° to its shortest bond (to O)", "isotope": "23Na", "quadrupole_coupling_size_MHz": 1.79, "highest_NQR_line_MHz": 0.975}, "Ni1": {"Vzz_1e21_V_per_m2": -9.49, "asymmetry": 0.11, "isotope": "61Ni", "quadrupole_coupling_size_MHz": 37.2, "highest_NQR_line_MHz": 18.6}, "Ni2": {"Vzz_1e21_V_per_m2": 2.62, "asymmetry": 0.2, "isotope": "61Ni", "quadrupole_coupling_size_MHz": 10.3, "highest_NQR_line_MHz": 5.17}, "H": {"Vzz_1e21_V_per_m2": 3.56, "asymmetry": 0.02, "isotope": "2H", "quadrupole_coupling_size_MHz": 0.246, "highest_NQR_line_MHz": 0.186}, "P": {"Vzz_1e21_V_per_m2": -1.62, "asymmetry": 0.03}, "O1": {"Vzz_1e21_V_per_m2": 9.84, "asymmetry": 0.08, "isotope": "17O", "quadrupole_coupling_size_MHz": 6.09, "highest_NQR_line_MHz": 1.82}, "O2": {"Vzz_1e21_V_per_m2": 8.32, "asymmetry": 0.1, "isotope": "17O", "quadrupole_coupling_size_MHz": 5.15, "highest_NQR_line_MHz": 1.54}, "O3": {"Vzz_1e21_V_per_m2": 10.5, "asymmetry": 0.01, "isotope": "17O", "quadrupole_coupling_size_MHz": 6.48, "highest_NQR_line_MHz": 1.94}, "O4": {"Vzz_1e21_V_per_m2": 9.56, "asymmetry": 0.38, "isotope": "17O", "quadrupole_coupling_size_MHz": 5.91, "highest_NQR_line_MHz": 1.73}}}, "structure": {"cell": {"a": 14.238, "b": 5.679, "c": 4.941, "beta": 104.07}, "sites": [["Na", "4i", 0.2325, 0, 0.2863], ["Ni", "2a", 0, 0, 0], ["Ni", "4h", 0, 0.2677, 0.5], ["H", "4i", 0.1426, 0, 0.7534], ["P", "4i", 0.3742, 0, 0.9032], ["O", "4i", 0.0722, 0, 0.7113], ["O", "4i", 0.2639, 0, 0.8059], ["O", "4i", 0.4046, 0, 0.2277], ["O", "8j", 0.0881, 0.2749, 0.2173]], "relaxed_in": "r²SCAN+U (U = 2.4 eV on Ni)", "starting_structure": "a calculated one from the Materials Project"}, "ground_state": {"method": "r²SCAN+U", "program": "our DFT code", "energy_above_hull_meV_per_atom": 0, "magnetic_order": "antiferromagnetic"}, "notes_on_the_results": {"notes": ["The gradient at Ni1 and Ni2 is less sure than the known error says. In our repeats of gradients over 0.3 × 10²¹ V/m² that passed our other checks, our DFT code's and VASP's sizes differed by over a quarter at 17 of 48 sites of Ni and 12 of 44 of Ir, against 4% of all others."]}, "run_times": {"this_property": ["Our DFT code, r²SCAN+U single point with electric field gradients (38 atoms, 128 k-points, spin-polarised): 1.8 min on 16 vCPUs (AMD EPYC)."]}}